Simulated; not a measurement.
{"formula": "InAs", "space_group": "F-43m", "property": "point defect", "of": {"defect": "interstitial Cu"}, "method": {"name": "r²SCAN+rVV10 supercell at one k-point, searched from several starting structures in PBEsol, corrected for its size, and set against HSE06's band edges, with the energies of the states that are stable or nearly so from a larger supercell of 128 atoms", "program": "VASP 6.6.1, with our DFT code for the band edges and the permittivity, and pydefect 0.10.1 for the correction", "known_error": "Twenty-nine levels of Ti to Cu, nearly all in tetrahedral semiconductors, were 0.2 eV from measured ones on average, but both in gaps of over 3.5 eV were 0.8 too high; formation energies were 0.5 eV off for Schottky and Frenkel pairs, nearly all in halides, and a like calculation of neutral oxygen vacancies was 0.8 eV off; those tests had no larger supercell. This method failed a later check on impurities in Ge, which was that check's only host with a gap under 1 eV. It missed 7 of 21 measured levels, and we allowed at most a fifth. With each missed one put at a band edge, it was off by 24% of the gap on average, and a guess of mid-gap by 23%. That leaves out 9 more, which it hadn't settled or hadn't been run for."}, "notes": ["Charges from +3 to −1 were calculated, in a supercell of 54 atoms whose images lie 12.9 Å apart. There, at one mean-value k-point, away from Γ, VASP relaxed 14 defect structures with PBEsol, and then, with r²SCAN+rVV10, the best at each charge that the defect held. A relaxation stops, often at its first step in the second functional, once it is predicted to gain under 4 meV more in the first or 8 meV in the second, and that gain is counted. One that runs out of steps may have up to 50 meV left. The size correction (after Kumagai and Oba) uses a static permittivity of 14.9, from our DFT code's perturbation theory with r²SCAN. That functional gives this crystal a direct gap of only 0.15 eV, so the permittivity is a rough one, from a coarse k-mesh that avoids the points of high symmetry.", "Where Cu has a partly filled d or f shell, its levels are less sure, since r²SCAN misplaces such a shell."], "caution": "Some of these results are doubtful; see the notes after them.", "structure": {"cell": {"a": 6.082}, "sites": [["In", "4a", 0, 0, 0], ["As", "4c", 0.25, 0.25, 0.25]], "relaxed_in": "r²SCAN+rVV10", "starting_structure": "a measured one from the Crystallography Open Database"}, "values": {"host_band_gap_eV": 0.43, "stable_charges": [1, 0], "transition_levels": [{"charges": "+1/0", "above_valence_band_eV": 0.42, "below_conduction_band_eV": 0.0, "kind": "shallow donor"}], "formation_energy_with_fermi_level_at_valence_band_top_eV": {"+1": 0.63, "0": 1.05}, "formation_energy_with_fermi_level_in_mid_gap_eV": 0.84, "growth_for_these_energies": {"favours_the_defect": "most", "chemical_potentials_from_elements_at_0_K_eV": {"Cu": 0.0}, "in_equilibrium_with": ["elemental Cu"]}}, "ground_state": {"method": "r²SCAN+rVV10", "program": "our DFT code", "energy_above_hull_meV_per_atom": 0, "magnetic_order": "none"}, "notes_on_the_results": {"notes": ["Aligned by the mean electrostatic potential, HSE06's valence-band top lies 0.14 eV below r²SCAN+rVV10's, and its conduction-band bottom 0.16 eV above r²SCAN+rVV10's, whose gap is 0.13 eV with the supercell's settings. Unless it is said below, a deep level stays put while those edges move, so its depth changes by that edge's shift.", "With r²SCAN+rVV10, VASP also relaxed the states that are stable or nearly so in a larger supercell, of 128 atoms whose images lie 17.2 Å apart, and corrected them likewise. That changed their energies by +0.02 eV at +1. The results include those changes, while the structures and any other state's energy are the first cell's. Counting from the valence-band top, the first cell alone gave (+1/0) shallow, under 0.01 eV from the conduction-band bottom by a hydrogen-like model.", "The level (+1/0) is shallow: no deeper state of its electron was found by a search that began in PBEsol, and a hydrogen-like model with a calculated band mass of 0.046 free-electron masses binds it by under 0.01 eV.", "At a charge of +1, it has 3 As at 2.47 Å and 3 In at 2.74 to 2.78 Å.", "With the Fermi level at the valence-band top, the formation energy is 4.45 eV at a charge of −1. By these runs that charge is never stable, and in a larger cell the defect may not keep it.", "Only its likeliest places were calculated, so a lower one may have been missed. With so narrow a gap in r²SCAN the bands are far from parabolic, so the band mass is rough, and so is a shallow level's depth. Only the nearest neighbours are listed, so longer bonds may be left out.", "The functionals r²SCAN+rVV10, HSE06 and DD-RSH-CAM agree that this defect can turn positive (a donor level), and that it is stable at a charge of +1 and 0. A level counts here however deep it is, and needn't dope the crystal. The one level that can be compared is (+1/0): r²SCAN+rVV10, HSE06 and DD-RSH-CAM make it shallow by the same hydrogen-like model, and differ by 2% of the gap. These results aren't independent: each hybrid starts from r²SCAN+rVV10's structures and spins and tries no other charge, and r²SCAN+rVV10 takes HSE06's band edges.", "Across a series of dopants between the atoms in this crystal, r²SCAN+rVV10 and HSE06 only partly agree on the trend of the levels that both give as values. Among 6 dopants, 15 pairs of those levels have the same charges and lie at least 5% of the gap apart in some functional, and both put 11 of these pairs in the same order. That leaves out any level that one of them doesn't settle, on which they may agree less. On whether a dopant can turn positive, negative, both or neither anywhere in the gap, they agree for 11 of the 11 whose stable charges both give. DD-RSH-CAM has too few of those levels to be compared.", "The remaining notes are on the crystal's structure and ground state.", "In r²SCAN+rVV10, a gap as narrow as this crystal's is often half the real one, or less."]}, "run_times": {"this_property": ["Our DFT code, r²SCAN single point, 2 runs (2 atoms): 2 s (6×6×6 k-mesh) and 6 s (9×9×9 k-mesh) on 4 vCPUs (AMD EPYC 9R45).", "Our DFT code, r²SCAN single point with band energies, 4 runs (2 atoms, 7×7×7 k-mesh): from 3 s (bands at 2 k-points) to 5 s (bands at 4 k-points) on 4 vCPUs, summing to 16 s.", "Our DFT code, HSE06 single point with band energies, 2 runs (2 atoms, 7×7×7 k-mesh): 5 s (bands at 1 k-point) and 17 s (bands at 2 k-points) on 16 vCPUs (AMD EPYC).", "Our DFT code, r²SCAN DFPT permittivity and Born charges with their ground state (2 atoms, 5×5×5 k-mesh): 16 s on 4 vCPUs (Intel Xeon Platinum 8488C).", "Our DFT code, r²SCAN DFPT Γ-point phonons with their ground state (2 atoms, 5×5×5 k-mesh): 31 s on 4 vCPUs (Intel Xeon Platinum 8259CL).", "pydefect, finite-size charge corrections, 17 runs: 2 to 4 s each on 4 vCPUs (AMD EPYC), summing to 50 s.", "Its runs, timed or not, include those on the perfect crystal, and any on an element, but not those behind its hull of competing phases."]}}